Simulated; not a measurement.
{"formula": "MgRhAl3", "space_group": "Pnma", "property": "orbital make-up of the electronic states", "method": {"name": "r²SCAN, with Löwdin's projections of the states", "program": "our DFT code", "known_error": "In our tests on 61 crystals, our DFT code and VASP agreed within 0.05 eV on a centre and 1 point on a share nine times in ten, but another choice of orbitals often changes a share by 10 to 60% of itself, and typically moves a centre by 0.1 eV, or by 0.3 for an early metal's d and 0.7 for a metal's p."}, "notes": ["Our DFT code projects the states on free atoms' orbitals, made orthogonal by Löwdin's method, and our own script averages over energy, so counts and shares are approximate.", "A shell's centre is the mean energy of the middle 80% of its filled states, over all its element's atoms, and its marks are the means around their 10% and 90% points. Its count includes its share of the bonds, so a formally empty shell has one too.", "Energies are from the Fermi level, and states are counted down to −12 eV, or −17 for Al 3p. A shell may have gaps between its marks, so its centre is a mean and needn't be a level. Weight in a distant band can pull a mark far out, and the centre too.", "Densities of states are of both spins, and are converged to about 5%, except beside narrow peaks and in dips. Those at the Fermi level are averaged over about 0.1 eV, so beside a steep edge they take in its tail.", "The rest of the states lies in shells that aren't named, such as most elements' outer s, or in no orbital, as between the atoms. Most metals' empty p shells aren't projected on, so their neighbours' counts and shares take in part of that weight."], "values": {"filled_shells": {"Rh 4d": {"electrons_per_atom": 8.6, "centre_eV": -3.22, "lower_mark_eV": -4.9, "upper_mark_eV": -1.3}, "Al 3p": {"electrons_per_atom": 2.3, "centre_eV": -3.63, "lower_mark_eV": -7.5, "upper_mark_eV": -0.6}}, "states_at_the_fermi_level_per_eV_per_atom": 0.33, "mean_states_per_eV_per_atom_in_ranges_from_the_fermi_level": {"−1.5 to 0 eV": 0.43, "−0.3 to 0 eV": 0.39, "0 to 0.3 eV": 0.27, "0 to 1.5 eV": 0.31}, "shares_at_the_fermi_level_percent": {"Al 3p": 57, "Rh 4d": 19, "the rest": 24}, "states_at_the_fermi_level_per_eV_per_atom_of_its_element": {"Rh 4d": 0.31, "Al 3p": 0.32}}, "structure": {"cell": {"a": 8.433, "b": 3.677, "c": 10.991}, "sites": [["Mg", "4c", 0.1575, 0.25, 0.0115], ["Rh", "4c", 0.1548, 0.25, 0.6307], ["Al", "4c", 0.0444, 0.25, 0.4142], ["Al", "4c", 0.318, 0.25, 0.2829], ["Al", "4c", 0.4313, 0.25, 0.717]], "relaxed_in": "r²SCAN", "starting_structure": "a calculated one from the Alexandria database"}, "ground_state": {"method": "r²SCAN", "program": "our DFT code", "energy_above_hull_meV_per_atom": 87, "magnetic_order": "none"}, "notes_on_the_results": {"notes": ["Within 1.5 eV of the Fermi level the density of states, per eV and atom and averaged over about 0.1 eV, is highest (0.64) at the lower end of that range. Within 1.5 eV of the Fermi level it is lowest (0.25) at +0.25 eV."]}, "run_times": {"this_property": ["Our DFT code, r²SCAN single point with density of states (20 atoms, 200 k-points, 864-point k-mesh for the density of states): 74 s on 16 vCPUs (Intel Xeon)."]}}